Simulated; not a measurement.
{"material": "amorphous Si₆₀La₄₀ oxide", "nominal_atomic_percent": {"La": 14.29, "O": 64.29, "Si": 21.43}, "how_its_cells_were_made": "The learned potential PET-MAD-S 1.6 cooled 6 melts of about 98 atoms (starting temperature 3800 to 4300 K) at 83 to 94 K/ps, with its pressure corrected to DFT's, to 45% of their starting temperature, and then to 300 K in a few ps. VASP, in r²SCAN+rVV10 without spin, then relaxed each glass's atoms and volume at 0 K. Springs kept the hot anions from pairing. So fast a quench leaves more disorder than a real glass has, and the composition may really crystallise or unmix.", "cell": "Number 6 of 6. One cell's values scatter about the glass's.", "atoms_in_the_cell": {"La": 14, "O": 63, "Si": 21}, "structure": {"method": "A learned potential's quench, last relaxed in r²SCAN+rVV10 by our DFT code.", "cubic_cell_side_angstrom": 11.121, "positions_angstrom": {"La": [[1.12, 10.23, 8.9], [7.02, 5.22, 0.7], [7.8, 1.49, 1.85], [2.36, 2.83, 10.99], [8.73, 4.39, 4.43], [3.3, 7.09, 2.49], [1.14, 2.43, 6.03], [0.23, 9.93, 1.71], [7.91, 0.6, 8.65], [5.12, 4.22, 7.7], [5.47, 8.2, 5.71], [0.94, 6.64, 10.88], [6.03, 0.83, 5.32], [1.56, 7.02, 5.96]], "O": [[4.5, 1.96, 6.78], [8.47, 7.84, 9.45], [3.78, 8.42, 0.62], [0.78, 9.22, 6.74], [9.31, 2.77, 9.5], [3.44, 2.22, 2.02], [2.58, 0.79, 4.24], [4.31, 10.3, 5.03], [1.68, 3.11, 3.69], [4.55, 6.85, 9.59], [1.82, 5.69, 4.08], [5.62, 1.3, 3.11], [0.82, 4.62, 7.21], [7.17, 9.61, 4.74], [4.4, 11.05, 0.56], [7.11, 2.91, 8.17], [6.77, 0.85, 10.81], [9.97, 5.72, 0.48], [1.11, 1.13, 1.93], [4.94, 6.43, 4.27], [1.94, 4.84, 1.58], [2.97, 8.37, 4.62], [4.34, 8.78, 7.91], [10.8, 4.55, 2.79], [8.85, 9.45, 0.28], [10.26, 2.59, 5.0], [10.37, 5.78, 5.49], [9.18, 0.09, 3.81], [3.36, 2.66, 8.91], [10.76, 0.4, 5.85], [5.97, 3.1, 1.36], [7.99, 2.15, 4.25], [1.11, 7.86, 1.66], [7.21, 7.42, 1.15], [9.86, 9.1, 5.11], [2.76, 5.07, 10.22], [11.04, 3.35, 0.31], [8.04, 5.22, 9.16], [8.33, 0.88, 6.37], [2.96, 9.97, 2.53], [6.95, 5.18, 3.16], [6.29, 4.49, 5.6], [3.72, 6.44, 7.1], [9.29, 4.04, 7.18], [6.2, 10.5, 7.44], [9.64, 1.02, 0.34], [8.78, 8.95, 2.72], [1.95, 10.3, 0.07], [2.07, 7.75, 8.78], [4.69, 3.82, 3.62], [9.99, 6.41, 7.99], [4.65, 5.78, 0.96], [0.59, 1.53, 9.77], [6.67, 10.03, 1.43], [5.91, 9.7, 9.93], [7.28, 6.94, 7.2], [8.74, 3.66, 1.63], [5.39, 4.5, 9.99], [4.05, 0.09, 8.82], [1.1, 9.95, 4.25], [10.99, 8.63, 10.33], [9.65, 10.22, 8.93], [2.11, 0.82, 7.37]], "Si": [[8.66, 9.67, 4.18], [10.42, 2.06, 10.56], [2.87, 10.08, 4.21], [3.28, 9.89, 0.9], [2.17, 1.68, 2.96], [3.52, 1.38, 7.94], [8.37, 6.68, 8.33], [8.42, 3.75, 8.53], [5.14, 10.04, 8.54], [4.97, 2.64, 2.51], [3.59, 7.38, 8.43], [10.15, 4.37, 1.28], [1.32, 4.59, 3.04], [0.06, 9.99, 5.53], [5.7, 5.0, 4.17], [9.47, 8.99, 9.96], [9.25, 1.29, 5.08], [10.46, 5.21, 6.98], [5.91, 10.69, 0.12], [4.28, 5.54, 10.54], [7.81, 8.84, 1.39]]}}, "density": {"method": "The volume that VASP's r²SCAN+rVV10 gave after the learned potential's quench.", "known_error": "It was 4% from the measured density (root mean square) in 45 oxide glasses and dense films.", "g_per_cm3": 4.28}, "thermal_conductivity": {"method": "Calculated by the harmonic theory of Allen and Feldman, in r²SCAN+rVV10 without spin, by our plane-wave PAW DFT code. That relaxed the cell's atoms again at its volume, to 0.003 eV/Å, and found its force constants by perturbation theory, at 500 eV and Γ. They were interpolated to 4×4×4 wavevectors, with the long-ranged forces of the Born charges. A mode's diffusivity sums its couplings to the others by the heat flux, and we gave that sum's delta function a Gaussian's standard deviation of 1.3 meV, which is four spacings of the lower half of the modes. The modes have Bose–Einstein statistics, and the structure is frozen at every temperature. Anharmonicity, the long free paths of sound waves, any electrons' heat and a film's interfaces are left out.", "known_error": "It usually reads low, and it failed its check on films. For about 55 bulk oxide glasses at room temperature, it gave a median 0.8 of the measured value, and 0.65 to 1.1 for eight in ten. About a quarter of those were measured as diffusivities, which we multiplied by our own heat capacities. For 19 oxide and nitride films the median was 0.8 too, but that range was 0.5 to 1.6, and it predicted the changes between one laboratory's films no better than assuming none. In–Zn and In–Ga–Zn oxides read 0.45 to 0.75, and no oxide of Hf or Zr could be checked. Other temperatures are nearly unchecked, and the cold values can be much lower still, as Si₃N₄'s was at 100 K.", "cautions": ["Some of these results are doubtful; see the notes after them."], "at_300_k_w_per_m_k": 0.631, "along_x_y_and_z_at_300_k_w_per_m_k": [0.628, 0.653, 0.612], "by_temperature_w_per_m_k": {"100 K": 0.361, "150 K": 0.467, "200 K": 0.54, "250 K": 0.592, "300 K": 0.631, "400 K": 0.684, "500 K": 0.716, "600 K": 0.737}, "notes_on_the_results": {"cautions": ["In this cell, some interpolated modes away from Γ are imaginary, and are left out."]}}, "dielectric_response": {"method": "Perturbation theory in r²SCAN+rVV10 by our DFT code, on a shifted 2×2×2 mesh, with the ions' part from the harmonic modes at Γ. One soft mode can dominate that part in a cell.", "known_error": "These weren't themselves checked against measurements. In 356 oxide cells both constants were a median 2% above those of a method in VASP, whose static constant erred by about 25% against measured oxides. That one was 1.6 to 1.8 times too high for five of nine films with much La or Zr, and only 0.4 to 0.6 of the four highest measured constants, those of Nb₂O₅, SrTa₂O₆, LaLuO₃ and a bismuth borate.", "electronic_dielectric_constant": 3.1, "static_dielectric_constant": 12.9, "mean_born_charges_e": {"La": 4.04, "O": -1.97, "Si": 3.21}}, "run_times": ["r²SCAN+rVV10 relaxation, perturbation theory with a field and Allen–Feldman sums in our DFT code (98 atoms): 519 s on 16 vCPUs (AMD EPYC)."]}